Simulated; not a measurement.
{"formula": "CuGaTe2", "space_group": "I-42d", "property": "self-trapping of a carrier as a small polaron", "of": {"carrier": "electron"}, "method": {"name": "r²SCAN+rVV10 supercell at one k-point, searched from several distortions in PBEsol, with the carrier's self-interaction avoided by taking its energy from an orbital of the distorted, neutral cell and its forces from a run with a twentieth of it", "program": "VASP 6.6.1, with our DFT code for the permittivities", "known_error": "In 34 cases in oxides and halides, of which only three were free holes, it agreed with measurement on whether a carrier traps itself."}, "notes": ["A starting distortion around a single atom was calculated for Ga and Cu, and for no other element.", "The values leave out spin–orbit coupling.", "The remaining notes are on the crystal's structure and ground state.", "r²SCAN+rVV10 puts Cu's and Ag's filled d levels too high, so such a compound's gap is typically 0.6 to 1.1 eV too narrow, and can close.", "With spin–orbit coupling a gap in r²SCAN+rVV10 is usually too narrow, so it needn't be nearer the real one than the gap without."], "caution": "The crystal's structure or ground state is in some doubt; see the notes after the results.", "values": {"trapping_energy_eV": 0.0}, "structure": {"cell": {"a": 5.998, "c": 11.964}, "sites": [["Cu", "4a", 0, 0, 0], ["Ga", "4b", 0, 0, 0.5], ["Te", "8d", 0.2383, 0.25, 0.125]], "relaxed_in": "r²SCAN+rVV10", "starting_structure": "a calculated one from the Materials Project"}, "ground_state": {"method": "r²SCAN+rVV10", "program": "our DFT code", "energy_above_hull_meV_per_atom": 0, "magnetic_order": "none"}, "notes_on_the_results": {"notes": ["The supercell has 48 atoms, and its images lie 11.2 Å apart. In that cell, at one mean-value k-point, away from Γ, VASP relaxed three starting distortions with PBEsol, in which none bound the electron, and then the likeliest of them with r²SCAN+rVV10. In r²SCAN+rVV10, at that k-point, the undistorted cell's lowest empty orbital is 51% on Te, 36% on Ga and 14% on Cu, counting only what lies within spheres about the atoms, which would miss much of it if it is s-like.", "No self-trapped electron was found. From the likeliest starting structure it spread too far to count as localised in both functionals, even when the forces that it exerts on the atoms were artificially increased. So the trapping energy is given as 0. A large polaron, wider than the cell, isn't ruled out.", "The remaining notes are on the crystal's structure and ground state.", "Learned potentials relaxed some other structures of this formula and put them higher, and DFT didn't calculate them, so one may still be lower."]}, "run_times": {"this_property": ["Our DFT code, r²SCAN single point, 2 runs (8 atoms): 7 s (75 k-points) and 12 s (200 k-points) on 4 vCPUs (AMD EPYC).", "Our DFT code, r²SCAN single point with band energies, 2 runs (8 atoms, 147 k-points): 9 s (bands at 3 k-points) and 21 s (bands at 70 k-points) on 4 vCPUs (AMD EPYC).", "Our DFT code, r²SCAN DFPT Γ-point phonons, permittivity and Born charges with their ground state (8 atoms, 147 k-points, further k-points of its own for the field's response): 54 s on 16 vCPUs (AMD EPYC).", "pydefect, finite-size charge corrections: 3 s on 4 vCPUs (AMD EPYC)."]}}